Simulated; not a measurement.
{"material": "In(101) on Sc₂Si₂O₇(110) (thortveitite structure)", "family": "metal films on oxides and halides", "design": {"metal": "In(101)", "substrate": "Sc2Si2O7(110)"}, "interface": "In(101) on Sc₂Si₂O₇(110) (thortveitite structure)", "metal_structure": "body-centred tetragonal", "model": "A clean film on a clean face, at 0 K. It is strained to a common cell with at least six of its atoms to a layer, and never to a smaller one or a multiple of that, even where the two lattices match, so it usually meets the face at many different sites. The work of adhesion is the work to part them, or twice the metal's surface energy if that is less. The contact angle follows from it by the Young–Dupré equation.", "method": "r²SCAN+rVV10 with PAW at 450 eV, in the DFT code. The learned potential PET-MAD searched for the face's reconstruction and the film's placing, and DFT relaxed the lowest that it found, with the ceramic's lower half held and the film's outer layers rigid. There is no dipole correction. Each material's crystal and surface energy, and an insulator's band edges, were calculated once beforehand, and aren't among this design's timed runs.", "check_against_measurements": {"summary": "The work of adhesion was compared with published wetting, mostly read at second hand (Harding 1970, Ogino 1973, Li 1992, Gladkikh 2015, and others). Nearly all is of liquid drops, whose works were divided by 0.78, the median ratio of the liquids' measured tensions to the calculated surface energies. On 46 pairs, changes were 0.73 J/m² off, against 0.84 for predicting none, but changes of substrate alone were no better than predicting none, and Fe, Co and Ni on silica came out about 1 J/m² too low. So the least change is supported only for a change of metal. A single contact angle, fitted to all pairs, does better, at 0.60. Pairs that reacted in the laboratory were left out, though some are allowed here, such as Ti on MgO. The angle was not scored, and the height and the barrier are unchecked. Three pairs that were found later, on Y₂O₃ and BaTiO₃, were missed by 0.4 to 0.6 J/m², and leave those figures nearly as they are. Only 16 of the listed crystals were compared, so the rest are unchecked, as are films of Sb, Bi and compounds.", "properties": {"work of adhesion": {"bar": "missed, with an error in a change of 0.73 J/m² where at most 0.45 was allowed, and 73% of signs right where 80% were needed", "least_change_taken_as_resolved": "0.8 J/m²"}}, "failed": {"a work of adhesion's change between two substrates": "an error in a change of 0.68 J/m², against a bar of 0.45 and 0.60 for predicting no change"}}, "work_of_adhesion_J_per_m2": 0.4, "work_to_part_J_per_m2": 0.4, "work_to_part_before_sides_relax_J_per_m2": 0.46, "work_to_part_by_PET_MAD_J_per_m2": 0.19, "given_back_as_sides_relax_J_per_m2": {"film": 0.02, "ceramic": 0.04}, "contact_angle_degrees": 103, "metal_surface_energy_J_per_m2": 0.52, "ceramic_surface_energy_mean_of_both_faces_J_per_m2": 1.24, "first_layer_above_highest_ceramic_atom_angstrom": 2.6, "first_layer_to_nearest_ceramic_atom": {"In–O": {"least_angstrom": 2.56, "mean_angstrom": 3.06, "film_atoms": 10, "film_atoms_near_the_least": 5, "near_means_within_angstrom": 0.35}, "In–Sc": {"least_angstrom": 3.42, "mean_angstrom": 3.74, "film_atoms": 10, "film_atoms_near_the_least": 6, "near_means_within_angstrom": 0.35}, "In–Si": {"least_angstrom": 3.53, "mean_angstrom": 4.05, "film_atoms": 10, "film_atoms_near_the_least": 5, "near_means_within_angstrom": 0.35}}, "in_the_top_angstrom_of_a_cell_of_the_bare_face": "2 O, 1 Sc and 1 Si", "area_angstrom2": 99.0, "film_principal_strains": [0.0338, 0.0084], "angle_as_laid_between_film_shortest_in_plane_bond_and_face_shortest_repeat_degrees": 53.2, "k_mesh": [4, 2, 1], "electron_barrier_with_HSE06_edges_eV": 1.58, "ceramic_HSE06_gap_on_its_mesh_eV": 6.42, "barrier_range_over_the_middle_atoms_eV": 0.32, "barrier_definition": "The bulk's HSE06 conduction edge, lined up on the electrostatic potential at the slab's middle atoms, less the slab's r²SCAN+rVV10 Fermi level. The range is the span of those atoms' line-ups. That span is between single sites of a thin, relaxed slab, and isn't the mean's error. In 173 test designs the innermost atoms alone moved the mean by at most about 0.25 eV.", "bulk_HSE06_and_r2SCAN_edges_seconds_on_16_CPUs": 15, "crystals": ["Sc₂Si₂O₇ is indexed in C2/m, with a = 6.503 Å, b = 8.477 Å, c = 4.677 Å, β = 102.8°, as DFT relaxed it. It started from the Crystallography Open Database's entry 1528085, which PET-MAD relaxed first."], "structure_relaxed_by_PET_MAD": {"cell_angstrom": [[3.958, 5.293, 0.0], [-10.79, 10.587, 0.0], [0.0, 0.0, 30.898]], "elements": ["O", "O", "O", "O", "O", "O", "O", "O", "Sc", "Sc", "Sc", "Sc", "Si", "Si", "Si", "Si", "O", "O", "O", "O", "O", "O", "O", "O", "O", "O", "O", "O", "Si", "Si", "Si", "Si", "Sc", "Sc", "Sc", "Sc", "O", "O", "O", "O", "O", "O", "O", "O", "O", "O", "O", "O", "O", "O", "O", "O", "Sc", "Sc", "Sc", "Sc", "Si", "Si", "Si", "Si", "O", "O", "O", "O", "O", "O", "O", "O", "O", "O", "O", "O", "Si", "Si", "Si", "Si", "Sc", "Sc", "Sc", "Sc", "O", "O", "O", "O", "O", "O", "O", "O", "In", "In", "In", "In", "In", "In", "In", "In", "In", "In", "In", "In", "In", "In", "In", "In", "In", "In", "In", "In", "In", "In", "In", "In", "In", "In", "In", "In", "In", "In", "In", "In", "In", "In", "In", "In", "In", "In", "In", "In"], "positions_angstrom": [[-3.613, 8.134, 5.71], [-8.29, 8.134, 5.71], [1.782, 2.841, 5.71], [-2.895, 2.841, 5.71], [-0.63, 5.862, 5.5], [-5.306, 5.862, 5.5], [-6.024, 11.156, 5.5], [0.089, 0.569, 5.5], [-2.76, 9.902, 6.15], [-7.436, 9.902, 6.15], [2.635, 4.608, 6.15], [-2.041, 4.608, 6.15], [-4.389, 6.877, 6.372], [-5.107, 12.171, 6.372], [1.006, 1.584, 6.372], [0.288, 6.877, 6.372], [-3.303, 5.864, 7.137], [-4.021, 11.158, 7.137], [-8.697, 11.158, 7.137], [1.374, 5.864, 7.137], [-5.322, 7.473, 7.575], [-6.04, 12.766, 7.575], [0.073, 2.179, 7.575], [-0.645, 7.473, 7.575], [-2.154, 9.6, 8.031], [-6.831, 9.6, 8.031], [-7.549, 14.894, 8.031], [-1.436, 4.307, 8.031], [-1.263, 8.415, 8.72], [-5.94, 8.415, 8.72], [-6.658, 13.709, 8.72], [-0.545, 3.122, 8.72], [-2.869, 5.521, 9.165], [-3.587, 10.814, 9.165], [-8.264, 10.814, 9.165], [1.808, 5.521, 9.165], [-4.742, 9.096, 9.593], [-5.46, 14.39, 9.593], [0.653, 3.803, 9.593], [-0.065, 9.096, 9.593], [-2.212, 7.425, 9.595], [-6.888, 7.425, 9.595], [-7.607, 12.718, 9.595], [-1.494, 2.132, 9.595], [-4.252, 6.268, 10.604], [-4.972, 11.571, 10.632], [-9.651, 11.559, 10.615], [0.417, 6.273, 10.585], [-2.497, 9.954, 10.778], [-7.176, 9.967, 10.796], [2.897, 4.666, 10.791], [-1.78, 4.66, 10.786], [-3.605, 8.185, 11.07], [-8.276, 8.193, 11.089], [1.791, 2.89, 11.061], [-2.891, 2.891, 11.066], [-5.897, 10.608, 11.563], [-10.57, 10.598, 11.555], [-0.502, 5.321, 11.531], [-5.183, 5.317, 11.54], [-5.028, 9.416, 12.272], [-5.747, 14.702, 12.278], [0.376, 4.154, 12.269], [-0.359, 9.427, 12.273], [-1.028, 6.362, 12.649], [-5.721, 6.347, 12.659], [-6.414, 11.6, 12.73], [-0.309, 1.02, 12.704], [-3.099, 7.893, 13.126], [-7.777, 7.89, 13.172], [-8.532, 13.136, 13.097], [-2.397, 2.571, 13.118], [-2.017, 6.865, 13.83], [-6.68, 6.861, 13.865], [-7.452, 12.134, 13.858], [-1.299, 1.579, 13.858], [-4.348, 9.136, 14.136], [-9.061, 9.108, 14.171], [1.063, 3.837, 14.119], [-3.631, 3.831, 14.13], [-5.73, 7.78, 14.827], [-6.607, 13.147, 14.824], [-0.411, 2.583, 14.795], [-1.104, 7.801, 14.814], [-2.758, 5.584, 14.468], [-3.461, 10.874, 14.512], [-8.207, 10.871, 14.519], [1.914, 5.607, 14.539], [-4.267, 13.336, 17.531], [-2.183, 15.812, 17.495], [-5.869, 16.103, 17.569], [-3.612, 18.607, 17.136], [-7.352, 18.786, 17.228], [-9.988, 20.46, 17.51], [-9.3, 16.017, 17.349], [-7.922, 23.084, 17.181], [-12.062, 22.902, 17.156], [-13.919, 20.178, 17.562], [-2.096, 17.729, 20.119], [-4.06, 15.097, 20.133], [-7.607, 15.384, 20.122], [-5.551, 18.074, 20.09], [-8.848, 18.669, 20.114], [-12.097, 19.273, 20.087], [-6.913, 21.338, 20.123], [-10.168, 21.982, 20.117], [-13.628, 22.278, 20.07], [-11.664, 24.882, 20.14], [-0.588, 16.383, 22.699], [-2.567, 13.736, 22.699], [-5.912, 14.266, 22.699], [-3.933, 16.912, 22.699], [-7.279, 17.442, 22.699], [-10.624, 17.971, 22.699], [-5.299, 20.088, 22.699], [-8.645, 20.618, 22.699], [-11.99, 21.147, 22.699], [-10.011, 23.794, 22.699], [-4.494, 13.15, 25.398], [-2.515, 15.797, 25.398], [-5.861, 16.326, 25.398], [-3.881, 18.973, 25.398], [-7.227, 19.502, 25.398], [-10.572, 20.032, 25.398], [-9.206, 16.856, 25.398], [-8.593, 22.678, 25.398], [-11.938, 23.208, 25.398], [-13.918, 20.561, 25.398]]}, "structure_relaxed_by_DFT": {"cell_angstrom": [[3.958, 5.293, 0.0], [-10.79, 10.587, 0.0], [0.0, 0.0, 30.898]], "elements": ["O", "O", "O", "O", "O", "O", "O", "O", "Sc", "Sc", "Sc", "Sc", "Si", "Si", "Si", "Si", "O", "O", "O", "O", "O", "O", "O", "O", "O", "O", "O", "O", "Si", "Si", "Si", "Si", "Sc", "Sc", "Sc", "Sc", "O", "O", "O", "O", "O", "O", "O", "O", "O", "O", "O", "O", "O", "O", "O", "O", "Sc", "Sc", "Sc", "Sc", "Si", "Si", "Si", "Si", "O", "O", "O", "O", "O", "O", "O", "O", "O", "O", "O", "O", "Si", "Si", "Si", "Si", "Sc", "Sc", "Sc", "Sc", "O", "O", "O", "O", "O", "O", "O", "O", "In", "In", "In", "In", "In", "In", "In", "In", "In", "In", "In", "In", "In", "In", "In", "In", "In", "In", "In", "In", "In", "In", "In", "In", "In", "In", "In", "In", "In", "In", "In", "In", "In", "In", "In", "In", "In", "In", "In", "In"], "positions_angstrom": [[-3.613, 8.134, 5.71], [-8.29, 8.134, 5.71], [1.782, 2.841, 5.71], [-2.895, 2.841, 5.71], [-0.63, 5.862, 5.5], [-5.306, 5.862, 5.5], [-6.024, 11.156, 5.5], [0.089, 0.569, 5.5], [-2.76, 9.902, 6.15], [-7.436, 9.902, 6.15], [2.635, 4.608, 6.15], [-2.041, 4.608, 6.15], [-4.389, 6.877, 6.372], [-5.107, 12.171, 6.372], [1.006, 1.584, 6.372], [0.288, 6.877, 6.372], [-3.303, 5.864, 7.137], [-4.021, 11.158, 7.137], [-8.697, 11.158, 7.137], [1.374, 5.864, 7.137], [-5.322, 7.473, 7.575], [-6.04, 12.766, 7.575], [0.073, 2.179, 7.575], [-0.645, 7.473, 7.575], [-2.154, 9.6, 8.031], [-6.831, 9.6, 8.031], [-7.549, 14.894, 8.031], [-1.436, 4.307, 8.031], [-1.263, 8.415, 8.72], [-5.94, 8.415, 8.72], [-6.658, 13.709, 8.72], [-0.545, 3.122, 8.72], [-2.869, 5.521, 9.165], [-3.587, 10.814, 9.165], [-8.264, 10.814, 9.165], [1.808, 5.521, 9.165], [-4.742, 9.096, 9.593], [-5.46, 14.39, 9.593], [0.653, 3.803, 9.593], [-0.065, 9.096, 9.593], [-2.212, 7.425, 9.595], [-6.888, 7.425, 9.595], [-7.607, 12.718, 9.595], [-1.494, 2.132, 9.595], [-4.254, 6.272, 10.562], [-4.975, 11.575, 10.586], [-9.654, 11.562, 10.572], [0.416, 6.276, 10.548], [-2.493, 9.954, 10.753], [-7.169, 9.964, 10.769], [2.902, 4.66, 10.758], [-1.776, 4.656, 10.759], [-3.614, 8.194, 11.095], [-8.285, 8.2, 11.118], [1.784, 2.895, 11.081], [-2.903, 2.9, 11.095], [-5.898, 10.625, 11.542], [-10.573, 10.612, 11.533], [-0.504, 5.335, 11.514], [-5.187, 5.336, 11.523], [-5.017, 9.452, 12.26], [-5.743, 14.736, 12.266], [0.382, 4.182, 12.256], [-0.356, 9.463, 12.264], [-1.039, 6.414, 12.587], [-5.734, 6.417, 12.589], [-6.426, 11.666, 12.66], [-0.334, 1.08, 12.628], [-3.111, 7.913, 13.104], [-7.795, 7.913, 13.149], [-8.549, 13.158, 13.078], [-2.417, 2.597, 13.109], [-2.011, 6.893, 13.8], [-6.67, 6.902, 13.834], [-7.442, 12.172, 13.828], [-1.294, 1.612, 13.825], [-4.341, 9.163, 14.152], [-9.066, 9.13, 14.192], [1.061, 3.857, 14.128], [-3.644, 3.856, 14.154], [-5.732, 7.832, 14.776], [-6.61, 13.192, 14.773], [-0.403, 2.61, 14.745], [-1.108, 7.825, 14.774], [-2.742, 5.607, 14.426], [-3.431, 10.902, 14.464], [-8.184, 10.896, 14.469], [1.935, 5.631, 14.5], [-4.243, 13.28, 17.482], [-2.194, 15.826, 17.474], [-5.852, 16.096, 17.477], [-3.723, 18.61, 17.27], [-7.281, 18.902, 17.296], [-10.057, 20.36, 17.486], [-9.202, 16.201, 17.318], [-7.997, 22.968, 17.223], [-11.995, 22.878, 17.249], [-13.905, 20.171, 17.489], [-2.105, 17.803, 19.987], [-4.087, 15.182, 19.994], [-7.598, 15.463, 20.01], [-5.574, 18.167, 19.975], [-8.924, 18.632, 19.992], [-12.028, 19.423, 19.947], [-6.975, 21.292, 19.996], [-10.068, 22.139, 19.951], [-13.689, 22.264, 19.95], [-11.74, 24.866, 19.998], [-0.602, 16.343, 22.558], [-2.582, 13.696, 22.558], [-5.927, 14.226, 22.558], [-3.948, 16.872, 22.558], [-7.293, 17.402, 22.558], [-10.639, 17.931, 22.558], [-5.314, 20.048, 22.558], [-8.66, 20.578, 22.558], [-12.005, 21.107, 22.558], [-10.026, 23.754, 22.558], [-4.509, 13.11, 25.257], [-2.53, 15.757, 25.257], [-5.875, 16.286, 25.257], [-3.896, 18.933, 25.257], [-7.242, 19.462, 25.257], [-10.587, 19.992, 25.257], [-9.221, 16.816, 25.257], [-8.608, 22.638, 25.257], [-11.953, 23.168, 25.257], [-13.932, 20.521, 25.257]]}, "run_times": ["search of a film's placings with PET-MAD (128 atoms): 115 s on 16 vCPUs (AMD EPYC).", "r²SCAN+rVV10 relaxation of a slab, 5 runs (40 to 128 atoms): 53 to 210 s each on 16 vCPUs (AMD EPYC, Intel Xeon).", "r²SCAN+rVV10 levels of a slab (128 atoms): 83 s on 16 vCPUs (Intel Xeon)."]}